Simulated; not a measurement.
{"formula": "Y5Cu2", "space_group": "C2/c", "property": "electric field gradients and quadrupole couplings", "method": {"name": "r²SCAN", "program": "dft", "known_error": "In our tests on 74 crystals, 83 quadrupole couplings of various elements lay typically 10% from the measured ones, and within 25% four times in five, though small ones can be far off."}, "notes": ["The gradients are for atoms at rest. Vzz is the tensor's principal value of largest size. A coupling is the size of eQVzz/h, for the isotope's tabulated quadrupole moment Q (Stone, IAEA, INDC(NDS)-0833, 2021). A site's number counts its element's sites in the structure's order."], "caution": "Some of these results are doubtful; see the notes after them.", "values": {"sites": {"Y1": {"Vzz_1e21_V_per_m2": 1.72, "asymmetry": 0.16}, "Y2": {"Vzz_1e21_V_per_m2": -2.52, "asymmetry": 0.54}, "Y3": {"Vzz_1e21_V_per_m2": -4.7, "asymmetry": 0.61}, "Cu": {"Vzz_1e21_V_per_m2": 3.73, "asymmetry": 0.51, "Vzz_axis": "at 58° to its shortest bond (to Y)", "isotope": "63Cu", "quadrupole_coupling_size_MHz": 19.9, "highest_NQR_line_MHz": 10.4}}}, "structure": {"cell": {"a": 16.574, "b": 6.582, "c": 6.879, "beta": 95.96}, "sites": [["Y", "4e", 0, 0.0563, 0.25], ["Y", "8f", 0.0948, 0.3892, 0.9396], ["Y", "8f", 0.2184, 0.0589, 0.3031], ["Cu", "8f", 0.1092, 0.2066, 0.5587]], "relaxed_in": "r²SCAN", "starting_structure": "a calculated one from the Alexandria database"}, "ground_state": {"method": "r²SCAN", "program": "dft", "energy_above_hull_meV_per_atom": 18, "magnetic_order": "none"}, "notes_on_the_results": {"notes": ["By Löwdin's projections, Cu's d orbitals hold 9.66 electrons, and dxy + dx²−y² − (dxz + dyz)/2 − dz² is −0.01, with z along the axis of Vzz. These counts move charge from anions to cations, so they compare only between sites with like neighbours, and to about 0.03 electron. A positive imbalance makes Vzz more positive, but uneven p orbitals, which aren't counted, often outweigh it.", "At Y1, Y2 and Y3, a coarser mesh of k-points may change the gradient by up to a quarter, or by 0.04 × 10²¹ V/m² where it is small."]}, "run_times": {"this_property": ["r²SCAN single point with electric field gradients, 2 runs (14 atoms): 16 s (240 k-points) and 29 s (560 k-points) on 16 vCPUs (AMD EPYC).", "r²SCAN single point (14 atoms, 240 k-points): 26 s on 16 vCPUs (AMD EPYC).", "Together these used 19 vCPU-minutes."]}}